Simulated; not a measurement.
{"formula": "Cs3Cu2I5", "space_group": "Pnma", "property": "relaxed structure and ground state", "method": {"name": "B3LYP", "program": "dft", "in_general": "The crystal is relaxed with density functional theory in a plane-wave PAW code, using B3LYP, a hybrid functional that was fitted to molecules, with a fifth of exact exchange, with spin. DFT starts from a learned potential's guess (PET-MAD or PET-OMat) where that lies near the starting structure, and from the starting structure too where the guess goes far. A few collinear magnetic orders are tried wherever a moment survives, and the relaxation keeps the starting symmetry unless such an order lowers it. All this is at 0 K, for perfectly ordered crystals, without zero-point energy, spin–orbit coupling, a Hubbard U or long-range dispersion forces. Here r²SCAN relaxes each crystal first and searches its magnetic orders. B3LYP then relaxes it again on a coarser k-mesh, and its energy is corrected to the usual mesh by the change that r²SCAN shows between the two. In HSE06, where we tested it, that leaves an error of about 2 meV per atom in an insulator, and up to 20 in a metal. Where both functionals give a crystal no moments and a gap of over 0.15 eV, and r²SCAN shows that the coarser mesh displaces its structure, that is corrected in the same way.", "caveats": ["Spin–orbit coupling, which is left out, may narrow this gap. In our tests on 207 iodides, pooled over methods from PBE and r²SCAN to hybrids and G₀W₀, it took 0.2 eV off the gap in the median, and up to 0.5."]}, "values": {"volume_Å3_per_atom": 49.39, "density_g_per_cm3": 3.9, "formation_energy_eV_per_atom": -1.236, "band_gap_eV": 3.89, "least_direct_gap_eV": 3.89, "magnetic_order": "none"}, "structure": {"cell": {"a": 10.753, "b": 12.004, "c": 15.304}, "sites": [["Cs", "4c", 0.0942, 0.25, 0.0432], ["Cs", "8d", 0.0452, 0.5129, 0.3259], ["Cu", "4c", 0.2088, 0.25, 0.462], ["Cu", "4c", 0.2553, 0.25, 0.6332], ["I", "4c", 0.1694, 0.25, 0.7897], ["I", "4c", 0.2923, 0.25, 0.3004], ["I", "4c", 0.4663, 0.25, 0.0138], ["I", "8d", 0.1901, 0.5639, 0.056]], "relaxed_in": "B3LYP", "starting_structure": "a measured one from the Crystallography Open Database", "before_relaxation": {"space_group": "Pnma", "cell": {"a": 10.174, "b": 11.653, "c": 14.362}, "sites": [["Cs", "4c", 0.0948, 0.25, 0.0506], ["Cs", "8d", 0.0524, 0.5103, 0.3217], ["Cu", "4c", 0.2125, 0.25, 0.4527], ["Cu", "4c", 0.2409, 0.25, 0.6299], ["I", "4c", 0.1574, 0.25, 0.7931], ["I", "4c", 0.3012, 0.25, 0.2837], ["I", "4c", 0.4682, 0.25, 0.0108], ["I", "8d", 0.1918, 0.5609, 0.0516]]}}, "measured": ["Measured at an unlisted temperature: a = 10.174 Å, b = 11.653 Å and c = 14.362 Å (Jiang et al., RSC Advances, 2023; COD 7246300). The relaxed volume is 16.0% larger. In the measured cell, the relaxed fractional coordinates put every atom within 0.26 Å of its measured place."], "notes_on_the_results": {"notes": ["Relaxed Cs₃Cu₂I₅: space group Pnma, 40 atoms in the primitive cell, 49.39 Å³ per atom, 3.90 g/cm³", "Neighbours: Cs1 has 8 I at 3.91 to 4.47 Å and 1 Cu at 4.15 Å [CsI₈ triangular dodecahedron]. Cs2 has 9 I at 4.05 to 4.62 Å and 3 Cu (1 at 4.17, 1 at 4.35 and 1 at 4.63 Å). Cu1 has 4 I (2 at 2.63 and 2 at 2.87 Å) and 1 Cu at 2.67 Å [CuI₄ tetrahedron, angles 102 to 118°]. Cu2 has 3 I (1 at 2.57 and 2 at 2.59 Å) and 1 Cu at 2.67 Å [CuI₃, flat, with angles of 119 and 120°]. I1 and I3 have 1 Cu at 2.57 to 2.63 Å and 5 Cs at 3.96 to 4.22 Å. I2 has 1 Cu at 2.63 Å and 6 Cs at 4.03 to 4.59 Å. I4 has 2 Cu at 2.59 and 2.87 Å (58° apart) and 5 Cs at 3.91 to 4.62 Å.", "Formation energy: −1.236 eV per atom, from bcc Cs (space group Im-3m), fcc Cu (space group Fm-3m) and solid I₂ (space group Cmce).", "Magnetism: no moments.", "r²SCAN had relaxed the crystal to 43.66 Å³ per atom.", "Band gap (B3LYP): 3.89 eV, direct, at Γ. Spin–orbit coupling, which is left out, may narrow this gap. In our tests on 207 iodides, pooled over methods from PBE and r²SCAN to hybrids and G₀W₀, it took 0.2 eV off the gap in the median, and up to 0.5. On this structure r²SCAN's gap is 2.65 eV, and direct."]}, "run_times": {"this_calculation": ["The learned potential PET-MAD, first guess at the structure, which DFT may not use (40 atoms): 18 s on 4 vCPUs (AMD EPYC).", "r²SCAN single point, 2 runs (40 atoms): 27 s (8 k-points, spin-polarised) and 37 s (24 k-points) on 16 vCPUs (AMD EPYC).", "r²SCAN single point (40 atoms, 4 k-points): 26 s on 4 vCPUs (AMD EPYC).", "r²SCAN relaxation, 2 runs (40 atoms): 28 s (24 k-points, 2 steps) and 67 s (8 k-points, 6 steps) on 16 vCPUs.", "B3LYP relaxation (40 atoms, 4 k-points, 7 steps): 5.5 min on 32 vCPUs (AMD EPYC).", "r²SCAN single point with band energies, 2 runs (40 atoms, 8 k-points): 22 s (bands at 5 k-points) and 2.3 min (bands at 42 k-points) on 16 vCPUs (AMD EPYC).", "B3LYP single point (40 atoms, 2 k-points): 36 s on 32 vCPUs (AMD EPYC).", "Together these used 4.7 vCPU-hours."]}}